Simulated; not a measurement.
{"formula": "MgZr3Fe8", "space_group": "R3m", "property": "magnetocrystalline anisotropy and orbital moments", "method": {"name": "r²SCAN with spin–orbit coupling, in the projected form, by second variation, summed by tetrahedra, without the spins' canting", "program": "dft", "known_error": "On 20 ferromagnetic metals in our tests, given their measured structures and orders, it had the measured easy direction for 16 and the anisotropy constant within a factor of two for 10, but another order can reverse its sign. r²SCAN has no unique form for spins that can tilt. On 60 random magnets with small cells, in the DFT code but with smearing, older PAW data and coarser k-meshes, the spin–orbit part in its multicollinear form, which we trust less, differed from the projected form's by a median of 21%, and had the other sign for 6."}, "notes": ["The anisotropy is for 0 K, and includes the dipolar energy. We haven't tested the orbital moments against measurements.", "An element's sites are numbered as they come in the structure.", "The remaining notes are on the crystal's structure and ground state.", "r²SCAN puts the magnetic metals Cr, Fe and Co too low in energy beside many of their compounds, so one that has been made can seem unstable, most of all where that element is among its competing phases.", "r²SCAN can give a metal moments that are too large, or that the real one lacks, and can choose the wrong order."], "values": {"anisotropy_constant_MJ_per_m3": -0.1, "anisotropy_energy_meV_per_magnetic_atom": -0.014, "easy_plane_at_right_angles_to": "c", "direction_is_clear_of_the_k_point_error": true, "field_that_turns_it_out_of_the_plane_T": 0.26, "spin_magnetisation_T": 0.96, "orbital_moments_μB": {"spins along c": {"Zr1": -0.021, "Zr2": -0.018, "Zr3": -0.024, "Fe1": 0.049, "Fe2": 0.042, "Fe3": 0.047, "Fe4": 0.047}, "spins along a": {"Zr1": -0.019, "Zr2": -0.02, "Zr3": -0.027, "Fe1": 0.05, "Fe2": 0.044, "Fe3": 0.047, "Fe4": 0.045}}}, "structure": {"cell": {"a": 4.983, "c": 24.427}, "sites": [["Mg", "3a", 0, 0, 0], ["Zr", "3a", 0, 0, 0.123], ["Zr", "3a", 0, 0, 0.5007], ["Zr", "3a", 0, 0, 0.6276], ["Fe", "3a", 0, 0, 0.3135], ["Fe", "3a", 0, 0, 0.8134], ["Fe", "9b", 0.1657, 0.8343, 0.3966], ["Fe", "9b", 0.1667, 0.8333, 0.8967]], "relaxed_in": "r²SCAN", "starting_structure": "a calculated one from the Alexandria database"}, "ground_state": {"method": "r²SCAN", "program": "dft", "energy_above_hull_meV_per_atom": 27, "magnetic_order": "ferrimagnetic"}, "notes_on_the_results": {"notes": ["Spin–orbit coupling is added to the collinear state by second variation. In r²SCAN the spin moments within atomic spheres are Mg −0.18, Zr1 −0.72, Zr2 −0.78, Zr3 −0.80, Fe1 2.45, Fe2 2.51, Fe3 2.44, Fe4 2.48 μB. The magnetic atoms are taken to be those of Fe1, Fe2, Fe3 and Fe4.", "The spins lie in the plane at right angles to c. Along c they cost 0.0136 meV per magnetic atom more, so K = −0.100 MJ/m³, to within about 0.015 from the k-points and how they are summed.", "In meV per magnetic atom, the energy along a less that along c is made of −0.0159 from spin–orbit coupling in second variation with smearing, +0.0019 from removing the smearing and +0.0004 from the dipolar fields between the atoms (without a sample's shape). Half the change in each element's spin–orbit energy is Mg −0.0003, Zr +0.0004, Fe −0.0150. That splits what two elements cause together equally between them, and would add up to the first part if second order were exact.", "Orbital moments are means over a site's atoms, projected on orthogonalised (Löwdin) atomic orbitals, in second variation, and positive where parallel to the atom's spin.", "As a magnet it has no easy axis, and so no magnetic hardness.", "The dipolar part is summed over the spin density of the run without spin–orbit coupling. It leaves out each atom's field on itself, taking an atom to be all the points that lie nearest to it.", "In its projected form, r²SCAN sees the spin density only along the direction that is being tested, so a tilt of the spins away from that direction has no exchange field. Symmetry lets the spins cant when they lie along some of these directions. The projected form leaves out the energy of that canting, which can exceed the whole anisotropy, and reverse its sign.", "The finest k-mesh has 6,912 points. The directions' energies are summed on it by tetrahedra, which have no smearing but converge more slowly with the k-mesh. The density, the spin and orbital moments and the elements' shares have a Gaussian smearing of 0.1 eV. The PAW data and the cutoff, of 561 eV, are the defaults of the DFT code."]}, "run_times": {"this_property": ["r²SCAN single point (12 atoms, 256 k-points, spin-polarised): 75 s on 4 vCPUs (Intel Xeon).", "NumPy and SciPy, dipolar sum over the spin density: 13 s on 4 vCPUs (Intel Xeon).", "r²SCAN single point with force-theorem magnetic anisotropy, continued from the converged state, 2 runs (12 atoms, 256 k-points, spin-polarised): 14 min (2,048-point k-mesh for the non-self-consistent bands) and 38 min (6,912-point k-mesh for the non-self-consistent bands) on 4 vCPUs (Intel Xeon).", "Together these used 3.5 vCPU-hours."]}}